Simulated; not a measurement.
{"formula": "RbNbO(SO4)2", "space_group": "Pnma", "property": "electric field gradients and quadrupole couplings", "method": {"name": "r²SCAN", "program": "dft", "known_error": "In our tests on 74 crystals, 83 quadrupole couplings of various elements lay typically 10% from the measured ones, and within 25% four times in five, though small ones can be far off."}, "notes": ["The gradients are for atoms at rest. Vzz is the tensor's principal value of largest size. A coupling is the size of eQVzz/h, for the isotope's tabulated quadrupole moment Q (Stone, IAEA, INDC(NDS)-0833, 2021). A site's number counts its element's sites in the structure's order.", "The remaining notes are on the crystal's structure and ground state.", "In a wide-gap oxide of Ti, V, Nb, Ta, Mo or W, the gap in r²SCAN is typically 0 to 15% below the measured edge of absorption, by our tests."], "structure": {"cell": {"a": 17.075, "b": 5.207, "c": 8.861}, "sites": [["Rb", "4c", 0.0632, 0.25, 0.1612], ["Nb", "4c", 0.3095, 0.25, 0.0735], ["S", "4c", 0.0666, 0.25, 0.626], ["S", "4c", 0.3072, 0.25, 0.4734], ["O", "4c", 0.0074, 0.25, 0.7417], ["O", "4c", 0.0417, 0.25, 0.4716], ["O", "4c", 0.2684, 0.25, 0.3266], ["O", "4c", 0.338, 0.25, 0.8907], ["O", "4c", 0.3915, 0.25, 0.4709], ["O", "8d", 0.1209, 0.0227, 0.6563], ["O", "8d", 0.2205, 0.5189, 0.0616]], "relaxed_in": "r²SCAN", "starting_structure": "a calculated one from the Materials Project"}, "values": {"sites": {"Rb": {"Vzz_1e21_V_per_m2": 2.9, "asymmetry": 0.26, "isotope": "87Rb", "quadrupole_coupling_size_MHz": 9.36, "highest_NQR_line_MHz": 4.73}, "Nb": {"Vzz_1e21_V_per_m2": -5.26, "asymmetry": 0.64, "Vzz_axis": "towards a neighbouring O", "isotope": "93Nb", "quadrupole_coupling_size_MHz": 40.7, "highest_NQR_line_MHz": 6.56}, "S1": {"Vzz_1e21_V_per_m2": -6.35, "asymmetry": 0.53, "isotope": "33S", "quadrupole_coupling_size_MHz": 10.7, "highest_NQR_line_MHz": 5.57}, "S2": {"Vzz_1e21_V_per_m2": -4.07, "asymmetry": 0.58, "isotope": "33S", "quadrupole_coupling_size_MHz": 6.84, "highest_NQR_line_MHz": 3.6}, "O1": {"Vzz_1e21_V_per_m2": 12.7, "asymmetry": 0.15, "isotope": "17O", "quadrupole_coupling_size_MHz": 7.89, "highest_NQR_line_MHz": 2.36}, "O2": {"Vzz_1e21_V_per_m2": 12.5, "asymmetry": 0.03, "isotope": "17O", "quadrupole_coupling_size_MHz": 7.73, "highest_NQR_line_MHz": 2.32}, "O3": {"Vzz_1e21_V_per_m2": 13.6, "asymmetry": 0.08, "isotope": "17O", "quadrupole_coupling_size_MHz": 8.4, "highest_NQR_line_MHz": 2.52}, "O4": {"Vzz_1e21_V_per_m2": -5.93, "asymmetry": 0.02, "isotope": "17O", "quadrupole_coupling_size_MHz": 3.67, "highest_NQR_line_MHz": 1.1}, "O5": {"Vzz_1e21_V_per_m2": 12.9, "asymmetry": 0.06, "isotope": "17O", "quadrupole_coupling_size_MHz": 7.97, "highest_NQR_line_MHz": 2.39}, "O6": {"Vzz_1e21_V_per_m2": 14.2, "asymmetry": 0.17, "isotope": "17O", "quadrupole_coupling_size_MHz": 8.8, "highest_NQR_line_MHz": 2.63}, "O7": {"Vzz_1e21_V_per_m2": 14.5, "asymmetry": 0.1, "isotope": "17O", "quadrupole_coupling_size_MHz": 9.01, "highest_NQR_line_MHz": 2.7}}}, "ground_state": {"method": "r²SCAN", "program": "dft", "energy_above_hull_meV_per_atom": 0, "magnetic_order": "none"}, "notes_on_the_results": {"notes": ["By Löwdin's projections, Nb's d orbitals hold 3.02 electrons, and dxy + dx²−y² − (dxz + dyz)/2 − dz² is −0.35, with z along the axis of Vzz. These counts move charge from anions to cations, so they compare only between sites with like neighbours, and to about 0.03 electron. A positive imbalance makes Vzz more positive, but uneven p orbitals, which aren't counted, often outweigh it."]}, "run_times": {"this_property": ["r²SCAN single point with electric field gradients (52 atoms, 60 k-points): 21 s on 16 vCPUs (AMD EPYC).", "r²SCAN single point (52 atoms, 60 k-points): 33 s on 16 vCPUs (AMD EPYC).", "Together these used 14 vCPU-minutes."]}}